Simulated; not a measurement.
{"formula": "Ir5CuZn6", "space_group": "Cmmm", "property": "relaxed structure and formation energy", "method": {"name": "r²SCAN", "program": "our DFT code", "known_error": "On alloys and other crystals with few anions or none in our tests, it missed measured formation enthalpies by 0.05 eV per atom and volumes by 1.5% on average. Its competing phases and elements may have used any of our builds. Put on one zero, their energies agreed within 0.13 meV per atom in nine of ten, but about one magnetic run in fifty ended in another state."}, "notes": ["A learned potential took the relaxation's first steps, and DFT finished it. No distortion of lower symmetry was looked for, except any that an order of spins or orbitals brings, so the crystal may be unstable against one.", "The values with spin–orbit coupling rest on a further run, with no atom moved. All the others leave it out. In our tests on six compounds, our DFT code and VASP differed by 0.01 eV per atom on average in the coupling's effect on the formation energy.", "The hull is built from a list of measured and predicted phases of these elements, in the same method. Most of those were relaxed by a learned potential and then loosely by DFT, which in a few left the potential's cell as it was.", "In our tests the cohesive energies of 22 transition metals missed by 0.4 eV per atom on average, and a compound carries its elements' errors in proportion.", "The states at the Fermi level are averaged over about 0.1 eV.", "A label such as Ir1 counts that element's sites, in the structure's order.", "The formation energy is relative to fcc Ir, fcc Cu and hcp Zn.", "Our list of phases has no other structure of this formula, so none was compared."], "structure": {"cell": {"a": 4.206, "b": 12.619, "c": 6.052}, "sites": [["Ir", "2a", 0, 0, 0], ["Ir", "4i", 0, 0.3358, 0], ["Ir", "4j", 0, 0.3352, 0.5], ["Cu", "2d", 0, 0, 0.5], ["Zn", "4l", 0, 0.5, 0.2534], ["Zn", "8n", 0, 0.1665, 0.2499]], "relaxed_in": "r²SCAN", "before_relaxation": {"source": "a calculated one from the Alexandria database", "space_group": "Cmmm", "cell": {"a": 4.237, "b": 12.727, "c": 6.183}, "sites": [["Ir", "2a", 0, 0, 0], ["Ir", "4i", 0, 0.336, 0], ["Ir", "4j", 0, 0.3356, 0.5], ["Cu", "2d", 0, 0, 0.5], ["Zn", "4l", 0, 0.5, 0.2533], ["Zn", "8n", 0, 0.1667, 0.2503]]}}, "values": {"formation_energy_eV_per_atom": -0.197, "energy_above_hull_meV_per_atom": 40, "cohesive_energy_eV_per_atom": 4.23, "band_gap_eV": 0.0, "states_at_fermi_level_per_eV_per_atom": 0.49, "unenhanced_sommerfeld_coefficient_mJ_per_K2_per_mol_of_atoms": 1.16, "density_g_per_cm3": 14.65, "volume_Å3_per_atom": 13.39, "magnetic_order": "none", "formation_energy_with_spin_orbit_eV_per_atom": -0.181, "band_gap_with_spin_orbit_eV": 0.0, "states_at_fermi_level_with_spin_orbit_per_eV_per_atom": 0.52, "dimensions_of_bonding": 3, "is_polar": false, "nearest_neighbours_Å": {"Ir–Zn": 2.56, "Cu–Zn": 2.58}, "neighbours": {"Ir1": "8 Zn (4 at 2.59 and 4 at 2.60 Å), 4 Ir at 2.95 Å and 2 Cu at 3.03 Å", "Ir2": "8 Zn (2 at 2.58, 4 at 2.59 and 2 at 2.62 Å) and 6 Ir (2 at 2.95, 2 at 3.02 and 2 at 3.03 Å)", "Ir3": "8 Zn (2 at 2.56, 4 at 2.59 and 2 at 2.61 Å), 2 Cu at 2.96 Å and 4 Ir (2 at 3.01 and 2 at 3.03 Å)", "Cu": "8 Zn (4 at 2.58 and 4 at 2.59 Å) and 6 Ir (4 at 2.96 and 2 at 3.03 Å)", "Zn1": "6 Ir (2 at 2.56, 2 at 2.58 and 2 at 2.60 Å), 2 Cu at 2.58 Å and 6 Zn (4 at 2.97, 1 at 2.98 and 1 at 3.07 Å)", "Zn2": "7 Ir (5 at 2.59, 1 at 2.61 and 1 at 2.62 Å), 1 Cu at 2.59 Å and 6 Zn at 2.97 to 3.03 Å"}, "lowest_mixture_of_other_formulas": [{"formula": "IrZn", "space_group": "C2/m", "share_of_atoms": 0.667, "formation_energy_eV_per_atom": -0.24, "structure_is_from": "OQMD"}, {"formula": "IrCuZn2", "space_group": "P4/mmm", "share_of_atoms": 0.333, "formation_energy_eV_per_atom": -0.231, "structure_is_from": "Alexandria"}], "energy_above_that_mixture_meV_per_atom": 40}, "notes_on_the_results": {"notes": ["No lower state came from starting with parallel spins."]}, "run_times": {"relaxation_and_ground_state": ["The learned potential PET-MAD, first guess at the structure, which DFT may not use (12 atoms): 13 s on 4 vCPUs (AMD EPYC).", "Our DFT code, r²SCAN single point, 5 runs (12 atoms): from 11 s (192 k-points, light settings) to 27 s (540 k-points) on 4 vCPUs (AMD EPYC), summing to 89 s.", "Our DFT code, r²SCAN relaxation (12 atoms, 216 k-points, 5 steps): 11 s on 16 vCPUs (AMD EPYC).", "Our DFT code, r²SCAN single point with band energies (12 atoms, 320 k-points, bands at 220 k-points): 17 s on 16 vCPUs (Intel Xeon).", "Our DFT code, r²SCAN single point with density of states (12 atoms, 144 k-points, 1,152-point k-mesh for the density of states): 10 s on 16 vCPUs (AMD EPYC).", "Our DFT code, r²SCAN+SOC single point with density of states (12 atoms, 144 k-points, 1,152-point k-mesh for the density of states): 40 s on 16 vCPUs (AMD EPYC).", "Together these used 28 vCPU-minutes."]}}